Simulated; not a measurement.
{"formula": "InGa2N3", "space_group": "Cmc2_1", "property": "Seebeck coefficient against doping and temperature", "of": {"carriers": "holes"}, "method": {"name": "Boltzmann equation at a constant relaxation time, on r²SCAN's bands with spin–orbit coupling", "program": "The DFT code and BoltzTraP2 26.3.1", "known_error": "In our only tests with gaps over 1 eV in r²SCAN, on three oxides and TiCoSb, whose gaps reach 2.2 eV, it fell short of all 14 measured coefficients, typically by a third."}, "notes": ["BoltzTraP2 interpolated the bands from 153 k-points that symmetry leaves distinct, and misses further points near the edges by about 1 meV.", "Each mass is that of one parabolic band with as many holes and the same conductivity or Seebeck coefficient.", "The values without an axis are for grains of all orientations side by side.", "While one sign of carrier conducts, the coefficient depends on how the relaxation time changes with energy, and not on its length. The second set of values has scattering in proportion to the density of states, which in doped crystals missed measurements by more, nearly always falling short, and sometimes had the wrong sign.", "Doping only moves the Fermi level in the static crystal's bands, which is crude at 10²¹ per cm³. Phonon drag and polarons are left out, and whether the crystal can be so doped or so heated isn't calculated.", "The remaining notes are on the crystal's structure and ground state.", "The gap in r²SCAN is typically 20 to 30% too narrow, by our tests."], "caution": "Some of these results are doubtful; see the notes after them.", "structure": {"cell": {"a": 9.919, "b": 5.72, "c": 5.335}, "sites": [["In", "4a", 0, 0.1751, 0], ["Ga", "8b", 0.1705, 0.3366, 0.4968], ["N", "4a", 0, 0.1926, 0.5935], ["N", "8b", 0.1804, 0.3467, 0.1304]], "relaxed_in": "r²SCAN", "starting_structure": "a calculated one from the Materials Project"}, "values": {"net_doping_per_cm3": [1e+18, 1e+19, 1e+20, 1e+21], "seebeck_coefficient_microvolt_per_K": {"300 K": [615, 418, 229, 80], "600 K": [712, 514, 318, 140], "900 K": [763, 566, 369, 181]}, "seebeck_coefficient_with_scattering_by_density_of_states_microvolt_per_K": {"300 K": [549, 353, 174, 55], "600 K": [657, 459, 266, 103], "900 K": [634, 514, 319, 139]}, "seebeck_coefficient_by_axis_microvolt_per_K": {"a": {"300 K": [610, 413, 225, 78], "600 K": [708, 510, 315, 138], "900 K": [760, 563, 366, 179]}, "b": {"300 K": [610, 412, 225, 78], "600 K": [709, 511, 315, 139], "900 K": [762, 565, 368, 181]}, "c": {"300 K": [628, 430, 239, 82], "600 K": [720, 522, 325, 143], "900 K": [768, 571, 374, 183]}}, "conductivity_over_relaxation_time_1e18_per_ohm_m_s": {"300 K": [0.018, 0.18, 1.8, 19], "600 K": [0.019, 0.19, 1.9, 19], "900 K": [0.018, 0.18, 1.8, 18]}, "conductivity_over_relaxation_time_by_axis_1e18_per_ohm_m_s": {"a": {"300 K": [0.02, 0.2, 2.0, 19], "600 K": [0.019, 0.19, 1.9, 19], "900 K": [0.019, 0.19, 1.9, 19]}, "b": {"300 K": [0.02, 0.2, 2.0, 19], "600 K": [0.019, 0.19, 1.9, 19], "900 K": [0.019, 0.19, 1.9, 19]}, "c": {"300 K": [0.016, 0.16, 1.6, 18], "600 K": [0.017, 0.17, 1.7, 18], "900 K": [0.017, 0.17, 1.7, 18]}}, "undoped_seebeck_coefficient_microvolt_per_K": {"900 K": -606}, "undoped_seebeck_coefficient_with_scattering_by_density_of_states_microvolt_per_K": {"900 K": -738}, "undoped_seebeck_coefficient_by_axis_microvolt_per_K": {"a": {"900 K": -598}, "b": {"900 K": -599}, "c": {"900 K": -621}}, "undoped_conductivity_over_relaxation_time_1e18_per_ohm_m_s": {"900 K": 0.0015}, "undoped_conductivity_over_relaxation_time_by_axis_1e18_per_ohm_m_s": {"a": {"900 K": 0.0015}, "b": {"900 K": 0.0015}, "c": {"900 K": 0.0015}}, "undoped_carriers_of_each_sign_per_cm3": {"900 K": 8100000000000000.0}, "fermi_level_below_the_valence_band_top_eV": {"300 K": [-0.11, -0.05, 0.01, 0.14], "600 K": [-0.29, -0.17, -0.05, 0.12], "900 K": [-0.49, -0.31, -0.12, 0.09]}, "conductivity_mass_in_electron_masses": {"300 K": [1.5, 1.5, 1.5, 1.5], "600 K": [1.5, 1.5, 1.5, 1.5], "900 K": [1.5, 1.5, 1.5, 1.5]}, "seebeck_mass_in_electron_masses": {"300 K": [2.6, 2.6, 2.6, 2.8], "600 K": [2.7, 2.7, 2.7, 2.8], "900 K": [2.7, 2.7, 2.7, 2.7]}, "highest_power_factor_over_relaxation_time_1e10_W_per_m_K2_s": {"300 K": 13, "600 K": 36, "900 K": 60}, "doping_at_that_power_factor_per_cm3": {"300 K": 5e+20, "600 K": 1e+21, "900 K": 1e+21}, "seebeck_coefficient_at_that_power_factor_microvolt_per_K": {"300 K": 120, "600 K": 140, "900 K": 181}, "gap_of_these_bands_eV": 1.39}, "ground_state": {"method": "r²SCAN", "program": "dft", "energy_above_hull_meV_per_atom": 12, "magnetic_order": "none"}, "notes_on_the_results": {"notes": ["The bands have a gap of 1.39 eV, against a gap of 1.39 eV without spin–orbit coupling.", "Within 0.3 eV of their top, the valence bands have maxima at Γ (one valley, shared by 2 bands) and at Γ (one valley, 0.04 eV lower).", "At 900 K and light doping, the undoped crystal's own electrons and holes shrink the second set's values, which then hang on the gap.", "The undoped values hang on the gap, and the coefficient above all on the assumption that electrons and holes have the same relaxation time. At 900 K they hold only for a perfect crystal, since a real one's defects can outnumber so few carriers. At 900 K the coefficient can be tens of μV/K off, since the sums count no state over 18 kT from the Fermi level. At 300 and 600 K the gap is too wide for the sums to give them.", "The highest power factor is sought among the dopings of 10¹⁷ to 10²¹ per cm³ that give the coefficient the carriers' own sign, and leave the Fermi level within 0.5 eV of the gap. At 600 and 900 K it is still rising at one of those limits."]}, "run_times": {"this_property": ["r²SCAN+SOC single point with band energies, 4 runs (12 atoms, 72 k-points): from 13 s (bands at 31 k-points) to 18 s (bands at 63 k-points) on 16 vCPUs (AMD EPYC), summing to 63 s.", "BoltzTraP2, band interpolation and Boltzmann transport (12 atoms, 14 bands, 153 irreducible k-points): 18 s on 4 vCPUs (AMD EPYC).", "BoltzTraP2, band interpolation and search for valleys (12 atoms, 14 bands, 153 irreducible k-points): 14 s on 4 vCPUs (AMD EPYC).", "Together these used 19 vCPU-minutes."]}}